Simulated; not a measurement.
{"formula": "Zr3Co3Ge3H2", "space_group": "P-62m", "property": "magnetic ground state among collinear orders", "method": {"name": "r²SCAN", "program": "dft", "known_error": "On metals of V to Ni other than oxides and halides in our tests, it told rightly whether a magnet has a net moment or is an antiferromagnet in 82 of 96, made strong magnets' net moments 14% too large on average, and gave moments to 13 of 22 that have no magnetic order. Its competing phases and elements may have used any of our builds. Put on one zero, their energies agreed within 0.13 meV per atom in nine of ten, but about one magnetic run in fifty ended in another state."}, "notes": ["The moments are spins alone, and a site's is that within a sphere whose radius is about 0.4 of its atom's shortest bond.", "A label such as Co2 counts that element's sites, in the structure's order.", "Plain r²SCAN's moments in the antiferromagnetic metals that we tested were about right where the measured ones are large, but 1 to 2 μB too high where those are about 2 μB or less. Plain r²SCAN also gives moments, small or large, to many metals that have no magnetic order."], "caution": "Some of these results are doubtful; see the notes after them.", "structure": {"cell": {"a": 6.719, "c": 3.623}, "sites": [["Zr", "3f", 0.3895, 0, 0], ["Co", "1a", 0, 0, 0], ["Co", "2d", "1/3", "2/3", 0.5], ["Ge", "3g", 0.7359, 0, 0.5], ["H", "2c", "1/3", "2/3", 0]], "relaxed_in": "r²SCAN", "starting_structure": "a calculated one, made by putting other elements into a structure from the Materials Project or the Crystallography Open Database and relaxing it with the learned potential PET-OMat"}, "values": {"magnetic_order": "antiferromagnetic", "kind_of_order_is_decided_in_this_method": true, "net_moment_μB_per_formula_unit": 0.0, "site_moments_μB": {"Co2": [0.69, -0.69]}, "list_of_orders": [{"order": "the ground state's order (spins opposed in all of the Co2–Co2 pairs at 3.61 Å and all at 3.88 Å)", "energy_meV_per_magnetic_atom": -8.0}, {"order": "spins opposed in none of the Co2–Co2 pairs at 3.61 Å and all at 3.88 Å (0.4 μB on Co)", "energy_meV_per_magnetic_atom": -2.9}, {"order": "spins opposed in all of the Co2–Co2 pairs at 3.61 Å and none at 3.88 Å (0.5 μB on Co)", "energy_meV_per_magnetic_atom": -2.7}, {"order": "no moments", "energy_meV_per_magnetic_atom": 0}]}, "ground_state": {"method": "r²SCAN", "program": "dft", "energy_above_hull_meV_per_atom": 14}, "notes_on_the_results": {"notes": ["By their coarse meshes of k-points, the list's energies can be several meV off.", "Spins are opposed in all of the Co2–Co2 pairs at 3.62 Å and in all at 3.88 Å. DFT often gives a metal weak moments that the real one lacks, so this one's may not be real.", "This is the lowest state found from nine collinear starts. The list's distances and energies, per magnetic atom, are from rougher runs with fewer k-points, on the structure relaxed from parallel spins. With the two compared states relaxed and with the full k-points, this state lies 6.7 meV per magnetic atom below the state without moments. The atoms that count as magnetic here are 2/3 of the Co."]}}